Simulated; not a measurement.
{"formula": "ScRhSn4", "space_group": "I4/mcm", "property": "relaxed structure and formation energy", "method": {"name": "r²SCAN", "program": "dft", "known_error": "On alloys and other crystals with few anions or none in our tests, it missed measured formation enthalpies by 0.05 eV per atom and volumes by 1.5% on average. Its competing phases and elements may have used any of our builds. Put on one zero, their energies agreed within 0.13 meV per atom in nine of ten, but about one magnetic run in fifty ended in another state."}, "notes": ["A learned potential took the relaxation's first steps, and DFT finished it. No distortion of lower symmetry was looked for, except any that an order of spins or orbitals brings, so the crystal may be unstable against one.", "The values with spin–orbit coupling rest on a further run, with no atom moved. All the others leave it out.", "The hull is built from a list of measured and predicted phases of these elements, in the same method. Most of those were relaxed by a learned potential and then loosely by DFT, which in a few left the potential's cell as it was.", "In our tests the cohesive energies of 22 transition metals missed by 0.4 eV per atom on average, and a compound carries its elements' errors in proportion.", "The states at the Fermi level are averaged over about 0.1 eV.", "The formation energy is relative to hcp Sc (ferromagnetic in r²SCAN, unlike the real metal; the moments lower that metal by about 40 meV per Sc atom), fcc Rh and grey Sn.", "Our list of phases has no other structure of this formula, so none was compared.", "r²SCAN puts grey tin, the reference for Sn, about 0.1 eV per atom too far below white tin, the metal (against the real difference in Mehl et al., arXiv:2010.07168). So a metal's formation energy can be about 0.1 eV too high for each Sn atom, as our fit to measured intermetallics also finds, with a wide scatter. That changes its energy above the hull only where elemental Sn is a competing phase."], "structure": {"cell": {"a": 6.442, "c": 13.135}, "sites": [["Sc", "4a", 0, 0, 0.25], ["Rh", "4c", 0, 0, 0], ["Sn", "16l", 0.1677, 0.6677, 0.1104]], "relaxed_in": "r²SCAN", "before_relaxation": {"source": "a calculated one from the Alexandria database", "space_group": "I4/mcm", "cell": {"a": 6.521, "c": 12.956}, "sites": [["Sc", "4a", 0, 0, 0.25], ["Rh", "4c", 0, 0, 0], ["Sn", "16l", 0.1659, 0.6659, 0.1126]]}}, "values": {"formation_energy_eV_per_atom": -0.361, "energy_above_hull_meV_per_atom": 92, "cohesive_energy_eV_per_atom": 4.11, "band_gap_eV": 0.0, "states_at_fermi_level_per_eV_per_atom": 0.36, "unenhanced_sommerfeld_coefficient_mJ_per_K2_per_mol_of_atoms": 0.85, "density_g_per_cm3": 7.59, "volume_Å3_per_atom": 22.71, "magnetic_order": "none", "formation_energy_with_spin_orbit_eV_per_atom": -0.359, "band_gap_with_spin_orbit_eV": 0.0, "states_at_fermi_level_with_spin_orbit_per_eV_per_atom": 0.36, "dimensions_of_bonding": 3, "is_polar": false, "nearest_neighbours_Å": {"Rh–Sn": 2.8, "Sc–Sn": 3.02}, "neighbours": {"Sc": "8 Sn at 3.02 Å and 2 Rh at 3.28 Å", "Rh": "8 Sn at 2.80 Å and 2 Sc at 3.28 Å", "Sn": "2 Rh at 2.80 Å, 6 Sn (1 at 2.90, 1 at 3.06 and 4 at 3.39 Å) and 2 Sc at 3.02 Å"}, "lowest_mixture_of_other_formulas": [{"formula": "Sn", "share_of_atoms": 0.444}, {"formula": "Sc2Rh3Sn2", "space_group": "R3m", "share_of_atoms": 0.389, "formation_energy_eV_per_atom": -0.962, "structure_is_by_analogy": true}, {"formula": "ScSn2", "space_group": "I4_1/amd", "share_of_atoms": 0.167, "formation_energy_eV_per_atom": -0.473, "structure_is_from": "the Materials Project"}], "energy_above_that_mixture_meV_per_atom": 92}, "notes_on_the_results": {"notes": ["No lower state came from starting with parallel or opposed spins."]}, "run_times": {"relaxation_and_ground_state": ["The learned potential PET-MAD, first guess at the structure, which DFT may not use (12 atoms): 13 s on 4 vCPUs (AMD EPYC).", "r²SCAN single point, 8 runs (12 atoms): from 11 s (147 k-points, light settings) to 29 s (392 k-points) on 4 vCPUs (Intel Xeon), summing to 2.5 min.", "r²SCAN single point, 4 runs (24 atoms, 64 k-points, spin-polarised, light settings): 17 to 20 s each on 16 vCPUs (Intel Xeon), summing to 74 s.", "r²SCAN relaxation (12 atoms, 147 k-points, 5 steps): 10 s on 16 vCPUs (Intel Xeon).", "r²SCAN single point with band energies (12 atoms, 200 k-points, bands at 90 k-points): 20 s on 16 vCPUs (AMD EPYC).", "r²SCAN single point with density of states (12 atoms, 75 k-points, 600-point k-mesh for the density of states): 20 s on 4 vCPUs (Intel Xeon).", "r²SCAN+SOC single point with density of states (12 atoms, 75 k-points, 600-point k-mesh for the density of states): 38 s on 16 vCPUs (Intel Xeon).", "Together these used 50 vCPU-minutes."]}}